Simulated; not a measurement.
{"series": "Guests put into the same voids of amorphous TaC", "what_changes": "the guest", "about": "These values are gathered from the members' own records, and the series may have further members that aren't given here. A pair of members is compared in the methods that have both. The methods disagree on it if two put it in opposite orders, each by more than any stated margin, and it's otherwise too close to tell if one is within that margin. Signs are counted likewise. A percentage is null where the mean size is within the margin. Agreement between methods doesn't show that they're right.", "quantities": [{"quantity": "the mean solution energy of an extra atom that was put into a void, against its element, in eV", "methods_and_checks": ["Plane-wave PAW DFT, on paths that a learned potential proposed, in cells of 100 to 120 atoms that learned potentials quenched. The other methods are single points on them, and PBEsol's and RPBE's are scaled to their own volumes. This missed its check. It rests on three loose measurements of Cu's activation energy, with a mark of 25% on average. The last probably includes the energy of solution, and our mean top over the element is 58% under it. We found no value that we could use for amorphous Ta–N, Ta–Si–N, Ti–Si–N, W–N or a carbide. In 32 scored cases in metallic glasses the same barrier was on average 53% off, and too low in all. So these single hops' barriers and rates shouldn't be taken for those of long-range diffusion. No solution energy was checked. Sites differ, so in nitrides and carbides a case's mean solution energy has a standard error of about 0.24 eV (34% of its typical size), and its mean barrier one of 0.23 eV (18%). In other hosts those are 0.16 eV (26%) and 0.18 eV (16%)."], "members": [{"member": "Li", "note": "Its record has doubts on 2 of 6 places.", "PBEsol": -1.16, "RPBE": -0.87}, {"member": "Be", "note": "Its record has doubts on 2 of 6 places.", "r²SCAN": -0.48, "PBEsol": -0.79, "RPBE": -0.49}, {"member": "B", "note": "Its record has doubts on 2 of 6 places.", "r²SCAN": 0.24, "PBEsol": -0.01, "RPBE": 0.19}, {"member": "Na", "note": "Its record has doubts on 2 of 6 places.", "PBEsol": 0.52, "RPBE": 0.91}, {"member": "Mg", "note": "Its record has doubts on 4 of 6 places.", "PBEsol": -0.77, "RPBE": -0.35}, {"member": "Al", "note": "Its record has doubts on 2 of 6 places.", "r²SCAN": -0.37, "PBEsol": -0.75, "RPBE": -0.33}, {"member": "Si", "note": "Its record has doubts on 2 of 6 places.", "r²SCAN": 0.27, "PBEsol": -0.32, "RPBE": 0.23}, {"member": "P", "note": "Its record has doubts on 2 of 6 places.", "PBEsol": -0.35, "RPBE": 0.13}, {"member": "K", "note": "In 2 of 6 places it took a host atom's site. Its record has doubts on 3 of 6 places.", "r²SCAN": 2.39, "PBEsol": 2.09, "RPBE": 2.68}, {"member": "Ti", "note": "In 1 of 6 places it took a host atom's site. Its record has doubts on 2 of 6 places.", "r²SCAN": -2.15, "PBEsol": -2.57, "RPBE": -2.01}, {"member": "V", "note": "In 1 of 6 places it took a host atom's site. Its record has doubts on 4 of 6 places.", "r²SCAN": -1.16, "PBEsol": -1.58, "RPBE": -1.09}, {"member": "Cr"}, {"member": "Mn"}, {"member": "Fe"}, {"member": "Co"}, {"member": "Ni"}, {"member": "Cu", "note": "Its record has doubts on 3 of 6 places.", "r²SCAN": 0.0, "PBEsol": -0.31}, {"member": "Zn", "note": "Its record has doubts on 4 of 6 places.", "PBEsol": -0.06, "RPBE": 0.38}, {"member": "Ga", "note": "In 1 of 6 places it took a host atom's site. Its record has doubts on 4 of 6 places.", "PBEsol": 0.0, "RPBE": 0.54}, {"member": "Ge", "note": "In 1 of 6 places it took a host atom's site. Its record has doubts on 3 of 6 places.", "r²SCAN": 1.0, "PBEsol": 0.4, "RPBE": 0.94}, {"member": "Y", "note": "Its record has doubts on 3 of 6 places.", "PBEsol": -1.55, "RPBE": -0.95}, {"member": "Zr", "note": "Its record has doubts on 3 of 6 places.", "PBEsol": -2.28, "RPBE": -1.7}, {"member": "Nb", "note": "Its record has doubts on 4 of 6 places.", "PBEsol": -1.8, "RPBE": -1.27}, {"member": "Mo", "note": "In 1 of 6 places it took a host atom's site. Its record has doubts on 4 of 6 places.", "PBEsol": -1.11}, {"member": "Ru", "note": "Its record has doubts on 4 of 6 places.", "r²SCAN": -0.21, "PBEsol": -0.52}, {"member": "Rh", "note": "Its record has doubts on 4 of 6 places.", "r²SCAN": -1.13, "PBEsol": -1.52, "RPBE": -1.06}, {"member": "Pd", "note": "Its record has doubts on 4 of 6 places.", "r²SCAN": -0.55, "PBEsol": -0.98}, {"member": "Ag", "note": "Its record has doubts on 3 of 6 places.", "PBEsol": 0.59, "RPBE": 1.09}, {"member": "In", "note": "Its record has doubts on 3 of 6 places.", "r²SCAN": 1.18, "PBEsol": 0.72, "RPBE": 1.35}, {"member": "Sn", "note": "In 2 of 6 places it took a host atom's site. Its record has doubts on 4 of 6 places.", "r²SCAN": 1.49, "PBEsol": 0.92, "RPBE": 1.5}, {"member": "Sb", "note": "In 2 of 6 places it took a host atom's site. Its record has doubts on 4 of 6 places.", "PBEsol": 0.99, "RPBE": 1.45}, {"member": "La", "note": "In 1 of 6 places it took a host atom's site. Its record has doubts on 4 of 6 places.", "PBEsol": -0.71, "RPBE": -0.13}, {"member": "Hf", "note": "In 1 of 6 places it took a host atom's site. Its record has doubts on 2 of 6 places.", "r²SCAN": -1.89, "PBEsol": -2.35, "RPBE": -1.73}, {"member": "Ta", "note": "In 1 of 6 places it took a host atom's site. Its record has doubts on 2 of 6 places.", "PBEsol": -1.38, "RPBE": -0.81}, {"member": "W", "note": "In 1 of 6 places it took a host atom's site. Its record has doubts on 4 of 6 places.", "RPBE": -0.32}, {"member": "Re", "note": "Its record has doubts on 4 of 6 places.", "r²SCAN": -0.01, "PBEsol": -0.4, "RPBE": 0.0}, {"member": "Ir", "note": "In 1 of 6 places it took a host atom's site. Its record has doubts on 4 of 6 places.", "r²SCAN": -0.74, "PBEsol": -1.1, "RPBE": -0.68}, {"member": "Pt", "note": "Its record has doubts on 3 of 6 places.", "r²SCAN": -0.54, "PBEsol": -0.9, "RPBE": -0.5}, {"member": "Au", "note": "In 1 of 6 places it took a host atom's site. Its record has doubts on 4 of 6 places.", "PBEsol": 0.26, "RPBE": 0.71}, {"member": "Bi", "note": "In 2 of 6 places it took a host atom's site. Its record has doubts on 2 of 6 places.", "r²SCAN": 2.39, "PBEsol": 1.69, "RPBE": 2.29}]}, {"quantity": "the mean barrier of the lowest single hop that was found from where it came to rest, in eV", "methods_and_checks": ["Plane-wave PAW DFT, on paths that a learned potential proposed, in cells of 100 to 120 atoms that learned potentials quenched. The other methods are single points on them, and PBEsol's and RPBE's are scaled to their own volumes. This missed its check. It rests on three loose measurements of Cu's activation energy, with a mark of 25% on average. The last probably includes the energy of solution, and our mean top over the element is 58% under it. We found no value that we could use for amorphous Ta–N, Ta–Si–N, Ti–Si–N, W–N or a carbide. In 32 scored cases in metallic glasses the same barrier was on average 53% off, and too low in all. So these single hops' barriers and rates shouldn't be taken for those of long-range diffusion. No solution energy was checked. Sites differ, so in nitrides and carbides a case's mean solution energy has a standard error of about 0.24 eV (34% of its typical size), and its mean barrier one of 0.23 eV (18%). In other hosts those are 0.16 eV (26%) and 0.18 eV (16%)."], "members": [{"member": "Li", "note": "Its record has doubts on 2 of 6 places.", "r²SCAN": 1.66, "PBEsol": 1.74, "RPBE": 1.6}, {"member": "Be", "note": "Its record has doubts on 2 of 6 places.", "r²SCAN": 0.9, "PBEsol": 0.93, "RPBE": 0.87}, {"member": "B", "note": "Its record has doubts on 2 of 6 places.", "r²SCAN": 0.87, "PBEsol": 0.65, "RPBE": 0.79}, {"member": "Na", "note": "Its record has doubts on 2 of 6 places.", "r²SCAN": 2.07, "PBEsol": 2.21, "RPBE": 2.0}, {"member": "Mg", "note": "Its record has doubts on 4 of 6 places.", "r²SCAN": 1.93, "RPBE": 1.81}, {"member": "Al", "note": "Its record has doubts on 2 of 6 places.", "r²SCAN": 1.78, "PBEsol": 1.79, "RPBE": 1.68}, {"member": "Si", "note": "Its record has doubts on 2 of 6 places.", "PBEsol": 1.44, "RPBE": 1.31}, {"member": "P", "note": "Its record has doubts on 2 of 6 places.", "r²SCAN": 1.5, "PBEsol": 1.51, "RPBE": 1.38}, {"member": "K", "note": "5 of 6 places gave a value. In 2 of 6 places it took a host atom's site. Its record has doubts on 3 of 6 places.", "r²SCAN": 2.31, "RPBE": 2.17}, {"member": "Ti", "note": "In 1 of 6 places it took a host atom's site. Its record has doubts on 2 of 6 places.", "PBEsol": 1.8, "RPBE": 1.66}, {"member": "V", "note": "In 1 of 6 places it took a host atom's site. Its record has doubts on 4 of 6 places.", "r²SCAN": 1.38, "PBEsol": 1.48}, {"member": "Cr"}, {"member": "Mn"}, {"member": "Fe"}, {"member": "Co"}, {"member": "Ni"}, {"member": "Cu", "note": "Its record has doubts on 3 of 6 places.", "r²SCAN": 1.22, "PBEsol": 1.21, "RPBE": 1.16}, {"member": "Zn", "note": "Its record has doubts on 4 of 6 places.", "r²SCAN": 1.56, "PBEsol": 1.62, "RPBE": 1.49}, {"member": "Ga", "note": "In 1 of 6 places it took a host atom's site. Its record has doubts on 4 of 6 places.", "PBEsol": 1.94, "RPBE": 1.77}, {"member": "Ge", "note": "In 1 of 6 places it took a host atom's site. Its record has doubts on 3 of 6 places.", "r²SCAN": 1.52, "PBEsol": 1.56, "RPBE": 1.39}, {"member": "Y", "note": "Its record has doubts on 3 of 6 places.", "r²SCAN": 2.61, "PBEsol": 2.67, "RPBE": 2.42}, {"member": "Zr", "note": "Its record has doubts on 3 of 6 places.", "r²SCAN": 2.54, "PBEsol": 2.47, "RPBE": 2.34}, {"member": "Nb", "note": "Its record has doubts on 4 of 6 places.", "r²SCAN": 2.02, "PBEsol": 2.03}, {"member": "Mo", "note": "In 1 of 6 places it took a host atom's site. Its record has doubts on 4 of 6 places.", "r²SCAN": 1.98, "PBEsol": 1.93}, {"member": "Ru", "note": "Its record has doubts on 4 of 6 places.", "r²SCAN": 1.38, "PBEsol": 1.32, "RPBE": 1.27}, {"member": "Rh", "note": "Its record has doubts on 4 of 6 places.", "r²SCAN": 1.92, "PBEsol": 2.07, "RPBE": 1.82}, {"member": "Pd", "note": "Its record has doubts on 4 of 6 places.", "r²SCAN": 1.44, "PBEsol": 1.55}, {"member": "Ag", "note": "Its record has doubts on 3 of 6 places.", "r²SCAN": 1.63, "PBEsol": 1.72, "RPBE": 1.56}, {"member": "In", "note": "Its record has doubts on 3 of 6 places.", "r²SCAN": 1.78, "PBEsol": 1.7, "RPBE": 1.61}, {"member": "Sn", "note": "In 2 of 6 places it took a host atom's site. Its record has doubts on 4 of 6 places.", "r²SCAN": 2.33, "PBEsol": 2.43, "RPBE": 2.19}, {"member": "Sb", "note": "In 2 of 6 places it took a host atom's site. Its record has doubts on 4 of 6 places.", "r²SCAN": 2.5, "PBEsol": 2.48, "RPBE": 2.32}, {"member": "La", "note": "5 of 6 places gave a value. In 1 of 6 places it took a host atom's site. Its record has doubts on 4 of 6 places.", "r²SCAN": 2.27, "PBEsol": 2.21, "RPBE": 2.11}, {"member": "Hf", "note": "In 1 of 6 places it took a host atom's site. Its record has doubts on 2 of 6 places.", "r²SCAN": 1.95, "PBEsol": 1.93, "RPBE": 1.81}, {"member": "Ta", "note": "In 1 of 6 places it took a host atom's site. Its record has doubts on 2 of 6 places.", "PBEsol": 1.79, "RPBE": 1.62}, {"member": "W", "note": "In 1 of 6 places it took a host atom's site. Its record has doubts on 4 of 6 places.", "r²SCAN": 2.05, "PBEsol": 2.03, "RPBE": 1.93}, {"member": "Re", "note": "Its record has doubts on 4 of 6 places.", "r²SCAN": 1.68, "PBEsol": 1.61, "RPBE": 1.56}, {"member": "Ir", "note": "In 1 of 6 places it took a host atom's site. Its record has doubts on 4 of 6 places.", "r²SCAN": 1.94, "PBEsol": 1.99, "RPBE": 1.8}, {"member": "Pt", "note": "Its record has doubts on 3 of 6 places.", "r²SCAN": 1.51, "PBEsol": 1.62}, {"member": "Au", "note": "In 1 of 6 places it took a host atom's site. Its record has doubts on 4 of 6 places.", "r²SCAN": 1.27, "PBEsol": 1.37, "RPBE": 1.18}, {"member": "Bi", "note": "5 of 6 places gave a value. In 2 of 6 places it took a host atom's site. Its record has doubts on 2 of 6 places.", "r²SCAN": 2.55, "PBEsol": 2.71, "RPBE": 2.44}]}, {"quantity": "the mean energy at that hop's top, against the guest's element, in eV", "methods_and_checks": ["Plane-wave PAW DFT, on paths that a learned potential proposed, in cells of 100 to 120 atoms that learned potentials quenched. The other methods are single points on them, and PBEsol's and RPBE's are scaled to their own volumes. This missed its check. It rests on three loose measurements of Cu's activation energy, with a mark of 25% on average. The last probably includes the energy of solution, and our mean top over the element is 58% under it. We found no value that we could use for amorphous Ta–N, Ta–Si–N, Ti–Si–N, W–N or a carbide. In 32 scored cases in metallic glasses the same barrier was on average 53% off, and too low in all. So these single hops' barriers and rates shouldn't be taken for those of long-range diffusion. No solution energy was checked. Sites differ, so in nitrides and carbides a case's mean solution energy has a standard error of about 0.24 eV (34% of its typical size), and its mean barrier one of 0.23 eV (18%). In other hosts those are 0.16 eV (26%) and 0.18 eV (16%)."]}]}